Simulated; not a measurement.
{"formula": "LaRhIrGe2", "space_group": "I-4m2", "property": "orbital make-up of the electronic states", "method": {"name": "r²SCAN, with Löwdin's projections of the states", "program": "our DFT code", "known_error": "In our tests on 61 crystals, our DFT code and VASP agreed within 0.05 eV on a centre and 1 point on a share nine times in ten, but another choice of orbitals often changes a share by 10 to 60% of itself, and typically moves a centre by 0.1 eV, or by 0.3 for an early metal's d and 0.7 for a metal's p."}, "notes": ["Our DFT code projects the states on free atoms' orbitals, made orthogonal by Löwdin's method, and our own script averages over energy, so counts and shares are approximate.", "A shell's centre is the mean energy of the middle 80% of its filled states, over all its element's atoms, and its marks are the means around their 10% and 90% points. Its count includes its share of the bonds, so a formally empty shell has one too.", "Energies are from the Fermi level, and states are counted down to −12 eV, or −17 for La 5d, Ge 4s and Ge 4p. A shell may have gaps between its marks, so its centre is a mean and needn't be a level. Weight in a distant band can pull a mark far out, and the centre too.", "Densities of states are of both spins, and are converged to about 5%, except beside narrow peaks and in dips. Those at the Fermi level are averaged over about 0.1 eV, so beside a steep edge they take in its tail.", "The rest of the states lies in shells that aren't named, such as most elements' outer s, or in no orbital, as between the atoms. Most metals' empty p shells aren't projected on, so their neighbours' counts and shares take in part of that weight.", "The d shell of La is wide enough to take in part of the neighbours' states, so its weight in the filled states and at the Fermi level can be too high.", "The f shell of La is empty in the free atom, so its count is mixed in from other states, and its weight in the filled states and at the Fermi level depends much on the projection.", "These states are calculated without spin–orbit coupling, which would split Ir 5d."], "structure": {"cell": {"a": 4.189, "c": 10.66}, "sites": [["La", "2a", 0, 0, 0], ["Rh", "2c", 0, 0.5, 0.25], ["Ir", "2d", 0, 0.5, 0.75], ["Ge", "4e", 0, 0, 0.3721]], "relaxed_in": "r²SCAN", "starting_structure": "a calculated one from the Alexandria database"}, "values": {"filled_shells": {"La 5d": {"electrons_per_atom": 2.1, "centre_eV": -2.96, "lower_mark_eV": -8.4, "upper_mark_eV": -0.4}, "La 4f": {"electrons_per_atom": 0.2, "centre_eV": -2.18, "lower_mark_eV": -5.6, "upper_mark_eV": -0.2}, "Rh 4d": {"electrons_per_atom": 8.3, "centre_eV": -3.15, "lower_mark_eV": -5.3, "upper_mark_eV": -1.6}, "Ir 5d": {"electrons_per_atom": 8.0, "centre_eV": -3.37, "lower_mark_eV": -5.6, "upper_mark_eV": -1.6}, "Ge 4s": {"electrons_per_atom": 1.3, "centre_eV": -9.62, "lower_mark_eV": -10.8, "upper_mark_eV": -4.6}, "Ge 4p": {"electrons_per_atom": 2.7, "centre_eV": -3.95, "lower_mark_eV": -6.3, "upper_mark_eV": -1.2}}, "states_at_the_fermi_level_per_eV_per_atom": 0.36, "mean_states_per_eV_per_atom_in_ranges_from_the_fermi_level": {"−1.5 to 0 eV": 0.43, "−0.3 to 0 eV": 0.35, "0 to 0.3 eV": 0.45, "0 to 1.5 eV": 0.57}, "shares_at_the_fermi_level_percent": {"La 5d": 31, "Ge 4p": 20, "Rh 4d": 17, "Ir 5d": 16, "La 4f": 5, "Ge 4s": 3, "the rest": 8}, "states_at_the_fermi_level_per_eV_per_atom_of_its_element": {"La 5d": 0.55, "La 4f": 0.085, "Rh 4d": 0.3, "Ir 5d": 0.29, "Ge 4s": 0.028, "Ge 4p": 0.18}}, "ground_state": {"method": "r²SCAN", "program": "our DFT code", "energy_above_hull_meV_per_atom": 2, "magnetic_order": "none"}, "notes_on_the_results": {"notes": ["Within 1.5 eV of the Fermi level the density of states, per eV and atom and averaged over about 0.1 eV, is highest (0.94) at +0.45 eV. It stays above half of that from +0.12 to +1.08 eV. Within 1.5 eV of the Fermi level it is lowest (0.26) at +1.45 eV."]}, "run_times": {"this_property": ["Our DFT code, r²SCAN single point with density of states (5 atoms, 9×9×9 k-mesh, 17×17×17 k-mesh for the density of states): 64 s on 4 vCPUs (AMD EPYC)."]}}